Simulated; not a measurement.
{"formula": "Tl4HoEr3S8", "space_group": "R-3m", "property": "effective masses", "method": {"name": "r²SCAN+rVV10 without spin–orbit coupling or phonons, as the bare bands' conductivity masses, averaged over each edge's carriers at 300 K", "program": "Our DFT code and BoltzTraP2 26.3.1", "known_error": "We have no test with 4f electrons in the core, and in our tests against HSE06 with spin–orbit coupling, r²SCAN's mean masses were 8% off for the electrons of 12 semiconductors and 13% off for the holes of nine, which were mostly too light."}, "notes": ["A carrier's mass is the harmonic mean over directions.", "The distance to the next band is the least at one k-point, among the states within 0.1 eV of the edge.", "Spin–orbit coupling on its heavy atoms can change the masses markedly.", "Real 4f levels, which are left out, can lie within the gap, and then take the place of a band edge.", "The calculated cell is nearly 4 copies of a smaller one. That folds the bands, so the next band can be the same one, brought from another wavevector.", "The remaining notes are on the crystal's structure and ground state.", "Ho and Er are calculated as trivalent, with their 4f electrons held in the core, so those moments and levels are left out. Their PAW files are pslibrary's, regenerated with an added f projector that was set by agreement with VASP.", "The gap in r²SCAN+rVV10 is typically 20 to 30% too narrow, by our tests.", "With spin–orbit coupling a gap in r²SCAN+rVV10 is usually too narrow, so it needn't be nearer the real one than the gap without.", "The ground state's values with spin–orbit coupling are our DFT code's without it, plus the changes that VASP finds in r²SCAN, since our DFT code can't add it with our PAW files that hold 4f electrons in the core."], "caution": "The crystal's structure or ground state is in some doubt; see the notes after the results.", "structure": {"cell": {"a": 7.898, "c": 22.39}, "sites": [["Tl", "3a", 0, 0, 0], ["Tl", "9e", 0.5, 0, 0], ["Ho", "3b", 0, 0, 0.5], ["Er", "9d", 0.5, 0, 0.5], ["S", "6c", 0, 0, 0.2326], ["S", "18h", 0.1662, 0.8338, 0.1006]], "relaxed_in": "r²SCAN+rVV10", "starting_structure": "a calculated one from the Alexandria database"}, "values": {"electron_mass_mₑ": 0.91, "electron_masses_by_direction_mₑ": {"in the ab plane": 1.1, "along c": 0.68}, "electron_density_of_states_mass_mₑ": 1.4, "effective_density_of_conduction_states_at_300_K_per_cm3": 4.3e+19, "distance_to_the_next_conduction_band_eV": 0.02, "hole_mass_mₑ": 0.36, "hole_masses_by_direction_mₑ": {"in the ab plane": 0.63, "along c": 0.19}, "hole_density_of_states_mass_mₑ": 0.41, "effective_density_of_valence_states_at_300_K_per_cm3": 6.6e+18, "distance_to_the_next_valence_band_eV": 0.85}, "ground_state": {"method": "r²SCAN+rVV10", "program": "our DFT code", "energy_above_hull_meV_per_atom": 0, "magnetic_order_without_4f_moments": "none"}, "notes_on_the_results": {"notes": ["The remaining notes are on the crystal's structure and ground state.", "The ground state's band edges weren't searched for again with spin–orbit coupling, so its gap with that may be too wide."]}, "run_times": {"this_property": ["Our DFT code, r²SCAN+rVV10 single point with band energies, 6 runs (16 atoms, 25 k-points): from 5 s (bands at 50 k-points) to 69 s (bands at 320 k-points) on 16 vCPUs, summing to 2.6 min.", "BoltzTraP2, band interpolation and Boltzmann transport (16 atoms, 7 bands, 262 irreducible k-points): 12 s on 4 vCPUs (Intel Xeon).", "Together these used 42 vCPU-minutes."]}}